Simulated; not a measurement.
{"formula": "KLiPbSe2", "space_group": "C2/m", "property": "Bader charges", "method": {"name": "r²SCAN+rVV10, with Bader's analysis of the density", "program": "our DFT code", "known_error": "In our tests on over 100 crystals, our DFT code's and VASP's mean charges of an element differed by 0.01 e in the median, and by about 0.3 e at most, in perchlorates, where our DFT code's match a calculation with all the electrons."}, "notes": ["Sites are numbered by element in the order of the structure's list, and are given only where an element's atoms differ by 0.05 e or more.", "A Bader charge is not an oxidation state: in a salt it's usually smaller, and in an alloy it also counts how the atoms share the space.", "Our own script averages the atoms' charges, and gives any maximum of the density on a bond between two like atoms of a non-metal or metalloid to those atoms.", "The values leave out spin–orbit coupling.", "The remaining notes are on the crystal's structure and ground state.", "Without spin–orbit coupling, the gap in r²SCAN+rVV10 of a compound of Pb, Bi or Po can be far wider than the real one, as it is in PbTe and Bi₂Te₃.", "With spin–orbit coupling a gap in r²SCAN+rVV10 is usually too narrow, so it needn't be nearer the real one than the gap without."], "caution": "The crystal's structure or ground state is in some doubt; see the notes after the results.", "structure": {"cell": {"a": 15.182, "b": 4.343, "c": 8.814, "beta": 82.56}, "sites": [["K", "4i", 0.1954, 0, 0.201], ["Li", "4i", 0.1901, 0, 0.5794], ["Pb", "4i", 0.4648, 0, 0.2408], ["Se", "4i", 0.1355, 0, 0.8662], ["Se", "4i", 0.3632, 0, 0.5265]], "relaxed_in": "r²SCAN+rVV10", "starting_structure": "a calculated one from the Alexandria database"}, "values": {"mean_charges_e": {"K": 0.8, "Li": 0.87, "Pb": 0.81, "Se": -1.24}, "charges_of_unlike_sites_e": {"Se1": -1.15, "Se2": -1.33}, "mean_basin_volumes_Å3": {"K": 22.4, "Li": 3.6, "Pb": 34.1, "Se": 41.9}}, "ground_state": {"method": "r²SCAN+rVV10", "program": "our DFT code", "energy_above_hull_meV_per_atom": 55, "magnetic_order": "none"}, "notes_on_the_results": {"notes": ["The remaining notes are on the crystal's structure and ground state.", "The crystal's relaxation moved far from the starting structure."]}, "run_times": {"this_property": ["Our DFT code, r²SCAN+rVV10 single point with Bader charges (10 atoms, 144 k-points): 10 s on 16 vCPUs (Intel Xeon)."]}}